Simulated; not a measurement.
{"formula": "Ba2PbZrO6", "space_group": "Fm-3m", "property": "Bader charges", "method": {"name": "r²SCAN, with Bader's analysis of the density", "program": "our DFT code", "known_error": "In our tests on over 100 crystals, our DFT code's and VASP's mean charges of an element differed by 0.01 e in the median, and by about 0.3 e at most, in perchlorates, where our DFT code's match a calculation with all the electrons."}, "notes": ["A Bader charge is not an oxidation state: in a salt it's usually smaller, and in an alloy it also counts how the atoms share the space.", "Our own script averages the atoms' charges, and gives any maximum of the density on a bond between two like atoms of a non-metal or metalloid to those atoms.", "The values leave out spin–orbit coupling.", "The remaining notes are on the crystal's structure and ground state.", "The gap in r²SCAN is typically 20 to 30% too narrow, by our tests."], "structure": {"cell": {"a": 8.483}, "sites": [["Ba", "8c", 0.25, 0.25, 0.25], ["Pb", "4a", 0, 0, 0], ["Zr", "4b", 0.5, 0.5, 0.5], ["O", "24e", 0.2544, 0, 0]], "relaxed_in": "r²SCAN", "starting_structure": "a calculated one from the Alexandria database"}, "values": {"mean_charges_e": {"Ba": 1.6, "Pb": 2.16, "Zr": 2.63, "O": -1.33}, "mean_basin_volumes_Å3": {"Ba": 23.1, "Pb": 12.9, "Zr": 9.8, "O": 14.0}}, "ground_state": {"method": "r²SCAN", "program": "our DFT code", "energy_above_hull_meV_per_atom": 0, "magnetic_order": "none"}, "run_times": {"this_property": ["Our DFT code, r²SCAN single point with Bader charges (10 atoms, 7×7×7 k-mesh): 12 s on 4 vCPUs (Intel Xeon)."]}}